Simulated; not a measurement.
{"step": "C2H5* → C2H4* + H*", "face": "θ-CuAl₂(001)", "about": "Part of a network of reactions for the thermal atomic layer deposition of CuAl2 on itself. The slab was cut from the crystal at rev-vdW-DF2's lattice (a = 6.044, c = 4.870 Å), and is 7.1 Å thick, with its lowest 55% of atoms held and Al outermost. In rev-vdW-DF2 it had the lowest surface energy of 29 endings of 9 low-index faces that aren't polar, each in its smallest cell, at chemical potentials midway between those of the film's equilibria with its two neighbouring solids. In rev-vdW-DF2's tests of this slab with Cl, CO and an adatom, a finer k-mesh than the energies' moved an energy of adsorption by up to 0.07 eV (5.8%), a wider cell (where the site was the same) by 0.02 eV (1.8%), and more held layers by 0.10 eV (8.0%), where the percentages are of those energies' mean size. The film is taken to be this form of the crystal, though it may grow in another, or be amorphous.", "method": "Plane-wave PAW DFT in our DFT code. rev-vdW-DF2 made the structures and vibrations, from starts that learned potentials proposed, and r²SCAN+rVV10, optB88-vdW and RPBE are single points on those structures. optB88-vdW is close kin to rev-vdW-DF2, so their agreement shows little, and RPBE has no dispersion, so it binds large fragments too weakly. A star marks what is adsorbed. Each fragment is alone in its cell on a clean face, where a film that grows is crowded and rough. Energies are electronic, with no zero-point energy unless they say so. The slab is Al64Cu24, with its lowest 48 atoms held, in a cell of 1.46 nm² by 25 Å, with a dipole correction. Its k-mesh is 3×3 for structures and 3×3 for energies, which are extrapolated from a Gaussian smearing of 0.2 eV. Each energy had a search for lower electronic states. rev-vdW-DF2's also tested for a magnet, and the other methods have spin only where it found one. Wavenumbers are with the slab held still, so by the reduced mass the stretch of a bond to one of its atoms is too low, by up to about half where that atom is much the lighter. Reactants and products are each at their lowest found, and apart, from runs that aren't among those timed here. Atoms count as bonded within 1.22 times the sum of their covalent radii plus 0.1 Å, and hollows of different stacking aren't told apart.", "search": "The learned potential PET-MAD began 18 scans and 40 guesses with the bonds half made, and refined the lowest, which it also tried at 24 other places. Another learned potential climbed from 32 copies of the lowest tops. DFT tried 4 of the lowest paths, and a lower one may exist. Moves between sites and conformers are taken to be faster than the step. One calculator jumped between all these structures, which is the likely cause of any warning on its trajectory's energy.", "known_errors": ["Against 15 barriers of small molecules on Ru, Rh, Ir and NiAl, derived from measurements (three are those of functionals that match molecular beams, one of them RPBE), the mean absolute error was 0.41 eV (46% of the mean size) in rev-vdW-DF2, 0.50 (55%) in r²SCAN+rVV10, 0.35 (39%) in optB88-vdW and 0.16 (18%) in RPBE. On average rev-vdW-DF2 put the 7 from the gas 0.56 eV (77%) too low, the 5 splittings on the surface 0.29 eV (31%) too low and the 3 recombinations 0.28 eV (22%) too high. In rev-vdW-DF2, 29 differences between them of over 0.2 eV (0.87 on average) were 58% off, and 86% had the right sign. So rev-vdW-DF2 missed our pass mark (0.2 eV and 25%, with differences under 50% off and 85% right in sign). RPBE met it. Trends between faces are barely tested. No measured case had a halogen, a precursor or a large ligand, or was on Mo or a silicide.", "A random 162 steps were searched again on PET-MAD alone, about three times as hard and from another seed. In rev-vdW-DF2 its top was over 0.1 eV lower (about 14% of a typical barrier) in 24, and that much higher in 11. Only 10 of the lower ones were converged saddles that lead to the products, and those were at most 0.5 eV lower.", "As a test of the program alone, VASP made r²SCAN+rVV10 single points on the same structures for 1099 steps of smaller fragments without spin. Its barriers differed from our DFT code's by a mean 0.004 eV (0.6% of their mean size), and by at most 0.03."], "outcome": "The top is a saddle that was converged on DFT's forces, with a negative curvature along its mode. DFT relaxations from its two sides gave the structures before and after it. Those could stop at 0.05 eV/Å, so either may be a shelf and no true minimum.", "top_above_the_reactants_eV": {"rev-vdW-DF2": 1.27, "r²SCAN+rVV10": 1.38, "optB88-vdW": 1.26, "RPBE": 1.34, "range": "0.12 eV, 9% of their mean size (0.12 eV without RPBE)"}, "reaction_energy_eV": {"rev-vdW-DF2": 0.22, "r²SCAN+rVV10": 0.1, "optB88-vdW": 0.17, "RPBE": 0.35, "range": "0.25 eV, 119% of their mean size (0.12 eV without RPBE)", "signs": "agree"}, "rates": {"about": "By transition-state theory, at kT/h over the highest in free energy of the top and the two sides, with no tunnelling, diffusion or count of equivalent paths. Where two fragments meet, a constant is per site, and is to be multiplied by both coverages. The adsorbate's atoms vibrate harmonically on a rigid slab, with imaginary modes and those under 50 cm⁻¹ raised to that, which understates the entropy of what is loosely bound.", "°C": [200, 300, 400], "forward": {"rev-vdW-DF2_zero_point_change_to_the_top_eV": -0.16, "rev-vdW-DF2_prefactor_over_the_top_at_300_°C_per_s": "2.9e+12", "log10_rate_constant_per_s": {"rev-vdW-DF2": [0.6, 2.7, 4.2], "r²SCAN+rVV10": [-0.6, 1.8, 3.4], "optB88-vdW": [0.6, 2.8, 4.3], "RPBE": [-0.2, 2.1, 3.7], "range": [1.2, 1.0, 0.9], "range_without_RPBE": [1.2, 1.0, 0.9]}}, "backward": {"rev-vdW-DF2_zero_point_change_to_the_top_eV": -0.01, "rev-vdW-DF2_prefactor_over_the_top_at_300_°C_per_s": "3.1e+13", "log10_rate_constant_per_s": {"rev-vdW-DF2": [2.4, 4.4, 5.8], "r²SCAN+rVV10": [0.0, 2.4, 4.1], "optB88-vdW": [1.9, 4.0, 5.4], "RPBE": [3.0, 4.9, 6.2], "range": [3.0, 2.5, 2.1], "range_without_RPBE": [2.4, 2.0, 1.7]}}}, "in_rev-vdW-DF2": {"apart": {"C2H5*": "C to 1 Al", "C2H4*": "C to 1 Al (×2)", "H*": "H to 1 Al"}, "along_the_path": {"before": {"eV_against_the_top_on_the_structures_mesh": -1.27, "parting_C4–H5_Å": 1.1, "bonded": "C to 1 Al"}, "top": {"eV_against_the_top_on_the_structures_mesh": 0.0, "parting_C4–H5_Å": 1.98, "bonded": "C to 1 Al; H to 1 Al"}, "after": {"eV_against_the_top_on_the_structures_mesh": -0.14, "parting_C4–H5_Å": 3.07, "bonded": "H to 1 Al"}}, "at_the_top": {"bonds_to_the_slab_Å": {"C1–Al(s)": [2.33], "H5–Al(s)": [1.66]}, "own_bonds_Å": {"C1–H2": 1.1, "C1–H3": 1.09, "C1–C4": 1.38, "C4–H6": 1.09, "C4–H7": 1.09}, "bader_charge_e": -0.84, "bader_charges_e": {"C1": -0.34, "H2": 0.03, "H3": 0.03, "C4": -0.02, "H5": -0.62, "H6": 0.05, "H7": 0.05}, "work_function_eV": {"clean": 4.06, "with_it": 3.87}, "largest_move_of_a_slab_atom_Å": 0.4, "wavenumbers_cm-1": "230i 71 108 129 288 322 445 566 793 820 881 925 1200 1230 1402 1476 1556 2984 3057 3080 3148", "structure_Å": "C1 0.00 0.00 2.52; H2 -0.73 -0.79 2.34; H3 1.03 -0.33 2.67; C4 -0.43 1.18 3.09; H5 -0.40 2.69 1.82; H6 -1.49 1.40 3.20; H7 0.26 1.85 3.60; Al(s) 0.18 0.34 0.23; Al(s) -0.74 3.27 0.30"}}, "run_times": ["a search for a fragment's poses with the learned potential PET-MAD (95 atoms): 159 s on 16 vCPUs (AMD EPYC).", "a search for a step's saddles with the learned potential PET-MAD (95 atoms): 514 s on 16 vCPUs (AMD EPYC).", "rev-vdW-DF2 search for a saddle and its ends in our DFT code, with the learned potential PET-MAD choosing the steps, 2 runs (95 atoms): 929 to 981 s each on 16 vCPUs (AMD EPYC).", "rev-vdW-DF2 relaxation of a slab in our DFT code (88 atoms): 45 s on 16 vCPUs (AMD EPYC).", "rev-vdW-DF2 single point on a slab in our DFT code, with a search for lower electronic states, 3 runs (88 to 95 atoms): 29 to 243 s each on 16 vCPUs (AMD EPYC).", "r²SCAN+rVV10 single point on a slab in our DFT code, with a search for lower electronic states, 2 runs (88 to 95 atoms): 112 to 165 s each on 16 vCPUs (AMD EPYC).", "optB88-vdW single point on a slab in our DFT code, with a search for lower electronic states, 2 runs (88 to 95 atoms): 32 to 47 s each on 16 vCPUs (AMD EPYC).", "RPBE single point on a slab in our DFT code, with a search for lower electronic states, 2 runs (88 to 95 atoms): 34 to 46 s each on 16 vCPUs (AMD EPYC).", "searches for saddles and their ends with a learned potential, and not DFT (95 atoms): 20 s on one shared H100.", "rev-vdW-DF2 force constants of an adsorbate by finite differences in our DFT code, 2 runs (95 atoms): 382 to 578 s each on 16 vCPUs (AMD EPYC)."]}